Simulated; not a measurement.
{"formula": "NaI", "space_group": "Fm-3m", "property": "an error bar on a formation energy", "method": {"name": "BEEF-vdW's ensemble, starting from the crystal as relaxed in r²SCAN+rVV10", "program": "VASP 6.6.1", "settings": {"compare": "elements"}, "run_in": "BEEF-vdW", "as_run": ["Energies in BEEF-vdW, by VASP. Each spread is one standard deviation over its ensemble of functionals, with the structures and densities held.", "The crystal was relaxed again in BEEF-vdW, and its volume grew by 6.7%."], "by_quantity": ["formation energy: BEEF-vdW, with its ensemble's spread"], "in_general": "The crystal, its elements and competing phases are relaxed in BEEF-vdW, a trained functional with an ensemble of variants (Wellendorff et al., 2012). Of our 124 nonmagnetic compounds, 65% had a measured enthalpy within one spread. BEEF-vdW's formation enthalpies were 0.18 eV per atom too shallow for insulators, 0.12 for carbides, nitrides and borides, and about right for intermetallics. The spread misses errors that all variants share, as in NiO. VASP gives the energies, their parts, forces and stresses, and ASE makes the ensemble's members from the parts. Our own scripts step the structures to their minima, take differences between phases, and work out the members' spread and shares."}, "notes": ["Energies in BEEF-vdW, by VASP. Each spread is one standard deviation over its ensemble of functionals, with the structures and densities held.", "It wasn't set against any competing phase."], "values": {"formation_energy_in_BEEF-vdW_in_eV_per_atom": -1.318, "spread_of_the_formation_energy_over_BEEF-vdW's_ensemble_in_eV_per_atom": 0.134}, "structure": {"cell": {"a": 6.397}, "sites": [["Na", "4a", 0, 0, 0], ["I", "4b", 0.5, 0.5, 0.5]], "relaxed_in": "r²SCAN+rVV10", "starting_structure": "a measured one from the Crystallography Open Database"}, "notes_on_the_results": {"notes": ["The crystal was relaxed again in BEEF-vdW, and its volume grew by 6.7%.", "Formation energy: −1.318 eV per atom, with a spread of 0.134, from bcc Na (space group Im-3m) and solid I₂ (space group Cmce)."], "on_the_method": {"uncertainty_of_the_calculation": {"formation energy": "0.13 eV per atom"}}}, "run_times": {"this_calculation": ["VASP, BEEF-vdW single point, 2 runs (2 atoms): 8 s (4×4×4 k-mesh, light settings) and 11 s (7×7×7 k-mesh) on 16 vCPUs (AMD EPYC).", "The learned potential PET-OMat, finite-difference Hessian to precondition DFT's relaxation (2 atoms): 10 s on 4 vCPUs (AMD EPYC).", "VASP, BEEF-vdW relaxation (2 atoms, 4×4×4 k-mesh, 4 steps): 29 s on 16 vCPUs (Intel Xeon).", "VASP, BEEF-vdW single point with its error ensemble, 3 runs: from 9 s (2 atoms, 7×7×7 k-mesh) to 27 s (4 atoms, 108 k-points) on 16 vCPUs, summing to 45 s.", "Together these used 25 vCPU-minutes."]}}